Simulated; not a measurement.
{"material": "amorphous SiO₂/largely crystalline HfO₂ with an oxide layer of 75% U and 25% Be", "family": "dipole layers between amorphous silica and largely crystalline hafnia", "design": {"dopant": "Be", "codopant": "U", "share": 75}, "added_cations_1e14_per_cm2": {"Be": 1.81, "U": 5.44}, "method": "Learned potentials made this structure. NEP89 quenched the two films, and PET-MAD relaxed them, and then, with every mass set to 25 u, melted the middle of the stack at 5000 K, held it at 3200 K for 4.5 ps, cooled it to 1400 K in 9 ps and then to 100 K, and relaxed it. r²SCAN at 500 eV (PAW, Γ point, dipole correction) then relaxed it for up to 12 steps, towards 0.12 eV/Å. Atoms tagged 0 stayed where the potentials put them, and those tagged 2 moved as one body. The undoped stacks' and crystalline oxides' values were calculated beforehand in the DFT code, with the same PAW files. A threshold shift is the vacuum step of a blank, which is the same stack with a layer of HfO₂, less this stack's.", "check_against_measurements": "This method missed its check: for six elements, differences between mean shifts were 0.32 V off, where 0.25 was allowed and predicting no change gives 0.44. That supports a large change's direction, and not its size. The other quantities are unchecked. No measured shift was compared for Be. No measured shift was compared for U.", "limits": "There is no silicon channel, gate metal or fixed charge, and the layer was put at the interface by hand. The potentials have no explicit long-range electrostatics. PET-MAD's energies favour large dipoles more than r²SCAN's do, so it probably exaggerates differences between layers. The slab's free faces can set its gap. The melt's height is fixed by an assumed volume for each oxide, which the added thickness mostly repeats.", "note": "This is one small glass. Its step scatters from glass to glass by 0.6 to 1.2 V, depending on the layer, so only the mean of many is a prediction. A state's shares are as the DFT code divides it among the atoms, and another division would give other shares.", "zero_of_the_shifts": "The blank only adds HfO₂ to HfO₂, which should shift nothing, yet its vacuum step lies 0.26 ± 0.05 V from that of the stack with no layer, for an unknown cause. So the zero of these shifts is unsure by about that much, and those from the blank were mostly more negative than the measured ones. This layer's mean shift is negative from the blank and positive from the stack with no layer, so the calculation doesn't show which way it moves a threshold.", "threshold_shift_of_all_cells_V": {"mean": -0.044, "standard_error": 0.062, "cells": 123, "mean_from_the_stack_with_no_layer": 0.228}, "r2SCAN": {"vacuum_step_hafnia_less_silica_eV": -1.264, "slab_gap_eV": 1.234, "highest_filled_state_shares": {"O": 0.94, "Si": 0.0, "Hf": 0.06, "U": 0.0, "Be": 0.0}, "lowest_empty_state_shares": {"O": 0.1, "Si": 0.0, "Hf": 0.0, "U": 0.9, "Be": 0.0}, "threshold_shift_V": 0.173, "largest_force_left_eV_per_angstrom": 0.534, "dopants": {"Be": {"effective_coordination_number": 3.43, "oxygen_bond_angstrom": 1.573, "share_of_its_oxygens_on_Si": 0.43, "share_of_its_oxygens_on_Hf": 0.71}, "U": {"effective_coordination_number": 4.05, "oxygen_bond_angstrom": 1.98, "share_of_its_oxygens_on_Si": 0.4, "share_of_its_oxygens_on_Hf": 0.4}}, "Si_O_Si_bridges": 39, "oxygens_on_one_Si": 18, "O_O_bonds": 0}, "structure_from_the_learned_potentials": {"cell_angstrom": [10.5, 10.5, 30.0], "elements": "O O O Si O O Si Si O O O O O O Si O O Si Si O O O Si O O Si Si Si Si O O O Si Si O O O O O O O O O Si O Si O O O O O O Si Si Si O Si O Si O Si O O Si O Si Si O O O O O O O Hf Hf O O O Hf O O O Hf O Hf Hf O O O O Hf O Hf O O Hf O Hf O Hf O O Hf O Hf O O O O O O Hf O O O O Hf Hf Hf O O O O O Hf O Hf O O O Hf Hf Hf O O Hf O Hf O O O O O O U U O O O U O O O O U O O U O O O O O O U O O Be O O Be", "tags": "0101010001001100011110011111000000101000011100110011001110000000111100112121111221111222211111112111122221221222211122112221111212112112212211211111111111111111111111111111", "positions_angstrom": [[1.491, 1.993, 8.785], [2.091, 4.282, 9.952], [9.067, 2.102, 5.279], [8.915, 6.566, 15.978], [9.126, 8.83, 7.437], [3.461, 5.311, 11.903], [10.117, 4.784, 8.161], [3.852, 3.66, 6.448], [1.049, 8.034, 7.504], [4.103, 6.912, 15.926], [8.272, 7.332, 5.436], [5.706, 0.946, 8.006], [7.585, 2.282, 9.548], [0.402, 10.084, 9.043], [5.2, 6.271, 7.063], [8.322, 10.027, 5.242], [3.523, 3.583, 8.008], [0.782, 0.953, 9.8], [1.981, 4.826, 11.454], [1.684, 3.602, 15.179], [9.834, 7.547, 15.07], [2.605, 4.09, 5.536], [10.39, 8.672, 8.439], [1.732, 0.735, 11.124], [0.938, 6.064, 11.466], [8.937, 2.936, 10.262], [7.452, 10.043, 11.35], [3.248, 3.406, 15.365], [1.323, 4.971, 5.91], [8.034, 4.657, 5.633], [4.728, 7.453, 6.057], [4.507, 6.543, 8.51], [7.152, 0.854, 8.757], [3.943, 8.838, 6.353], [4.689, 8.033, 10.525], [4.949, 4.838, 6.358], [9.679, 4.322, 9.677], [9.481, 3.463, 7.457], [6.614, 1.457, 5.56], [8.233, 0.871, 7.538], [0.058, 4.29, 5.171], [7.22, 10.077, 9.735], [1.413, 3.656, 12.362], [3.795, 7.822, 9.205], [1.112, 4.947, 7.538], [1.286, 8.006, 5.891], [9.941, 1.667, 10.293], [3.687, 2.167, 10.252], [4.82, 10.1, 5.926], [6.773, 6.34, 7.324], [8.682, 3.262, 11.839], [10.21, 7.648, 9.686], [9.26, 3.594, 5.84], [5.319, 1.043, 6.416], [2.72, 2.986, 9.241], [6.62, 8.904, 12.181], [3.314, 1.165, 11.496], [9.29, 6.03, 7.522], [9.034, 8.709, 5.812], [0.013, 8.662, 5.163], [8.076, 6.075, 6.44], [2.578, 8.879, 5.502], [1.52, 6.485, 5.414], [8.101, 0.973, 5.915], [9.838, 2.514, 16.474], [4.689, 4.996, 12.878], [0.997, 7.445, 10.668], [8.108, 2.085, 18.701], [3.565, 8.89, 7.932], [4.25, 2.17, 6.02], [9.026, 9.699, 11.585], [3.03, 8.085, 13.08], [6.974, 5.404, 24.131], [6.752, 3.574, 20.773], [4.262, 5.641, 24.231], [4.391, 9.611, 20.608], [7.496, 6.097, 15.287], [1.834, 3.903, 18.204], [7.772, 6.899, 19.586], [4.378, 1.738, 24.27], [8.286, 0.29, 24.273], [5.835, 0.571, 20.567], [2.951, 8.706, 19.488], [6.132, 2.259, 19.467], [0.966, 8.646, 11.766], [7.043, 7.332, 23.444], [1.48, 3.597, 22.661], [5.34, 7.354, 24.664], [0.06, 3.522, 24.25], [8.431, 7.843, 16.982], [2.808, 9.105, 17.051], [1.603, 5.682, 19.878], [5.446, 9.183, 17.271], [9.603, 9.346, 16.067], [8.418, 1.225, 21.784], [2.097, 3.847, 20.788], [9.636, 9.112, 24.066], [2.466, 6.578, 21.307], [9.382, 0.676, 20.073], [4.333, 3.219, 19.1], [1.641, 10.038, 18.786], [8.102, 8.09, 24.837], [8.389, 6.214, 22.3], [9.252, 5.141, 23.824], [5.769, 1.988, 22.837], [2.549, 2.38, 19.446], [2.792, 2.148, 23.188], [4.972, 5.428, 22.416], [0.397, 10.022, 20.539], [2.408, 5.054, 23.668], [3.056, 0.03, 24.43], [8.561, 9.045, 22.355], [6.464, 3.91, 22.682], [9.557, 5.356, 16.842], [3.311, 9.343, 22.204], [9.968, 5.01, 14.022], [10.335, 6.801, 24.31], [4.251, 8.968, 23.9], [7.013, 2.616, 12.889], [7.049, 8.315, 18.429], [4.709, 3.689, 24.745], [5.57, 0.049, 24.39], [8.097, 3.328, 23.729], [2.825, 0.694, 20.59], [0.218, 7.14, 19.959], [9.046, 7.675, 20.736], [8.308, 9.474, 19.606], [9.463, 1.833, 23.607], [5.691, 1.354, 17.495], [0.284, 0.384, 24.218], [7.974, 0.118, 16.524], [4.039, 7.731, 17.962], [6.906, 0.148, 22.764], [4.126, 0.038, 16.492], [10.133, 4.562, 19.501], [2.955, 7.382, 24.126], [1.765, 0.252, 22.697], [5.923, 6.564, 17.588], [1.372, 6.859, 22.919], [5.876, 8.802, 22.497], [0.419, 1.837, 22.113], [0.18, 5.189, 22.26], [0.914, 8.828, 23.033], [5.369, 8.2, 19.618], [3.674, 1.846, 15.465], [4.671, 8.596, 12.614], [10.43, 3.302, 13.814], [6.714, 3.754, 16.466], [5.843, 4.074, 12.271], [3.678, 1.823, 12.892], [10.073, 3.565, 17.972], [0.82, 9.651, 14.782], [4.158, 10.29, 11.495], [0.036, 9.806, 17.705], [0.413, 1.772, 19.132], [5.551, 5.692, 15.803], [0.239, 1.5, 13.494], [5.295, 6.386, 13.49], [10.394, 9.692, 13.103], [3.169, 5.97, 18.579], [4.198, 4.242, 14.266], [6.006, 1.753, 14.469], [6.98, 0.944, 11.929], [2.316, 7.521, 9.776], [8.309, 2.717, 14.448], [7.269, 1.908, 16.228], [4.483, 10.107, 14.512], [8.895, 10.122, 14.233], [4.422, 1.21, 14.12], [2.827, 0.97, 17.956], [3.937, 4.247, 16.621], [3.375, 4.471, 18.039]]}, "structure_after_r2SCAN": {"cell_angstrom": [10.5, 10.5, 30.0], "elements": "O O O Si O O Si Si O O O O O O Si O O Si Si O O O Si O O Si Si Si Si O O O Si Si O O O O O O O O O Si O Si O O O O O O Si Si Si O Si O Si O Si O O Si O Si Si O O O O O O O Hf Hf O O O Hf O O O Hf O Hf Hf O O O O Hf O Hf O O Hf O Hf O Hf O O Hf O Hf O O O O O O Hf O O O O Hf Hf Hf O O O O O Hf O Hf O O O Hf Hf Hf O O Hf O Hf O O O O O O U U O O O U O O O O U O O U O O O O O O U O O Be O O Be", "tags": "0101010001001100011110011111000000101000011100110011001110000000111100112121111221111222211111112111122221221222211122112221111212112112212211211111111111111111111111111111", "positions_angstrom": [[1.491, 1.993, 8.785], [2.091, 4.272, 9.976], [9.067, 2.102, 5.279], [8.562, 6.766, 16.364], [9.126, 8.83, 7.437], [3.208, 5.341, 12.06], [10.117, 4.784, 8.161], [3.852, 3.66, 6.448], [1.049, 8.034, 7.504], [3.857, 7.143, 16.012], [8.272, 7.332, 5.436], [5.706, 0.946, 8.006], [7.563, 2.287, 9.549], [0.368, 10.108, 9.034], [5.2, 6.271, 7.063], [8.322, 10.027, 5.242], [3.523, 3.583, 8.008], [0.728, 0.979, 9.779], [1.81, 4.792, 11.465], [1.467, 3.756, 15.14], [9.734, 7.489, 15.545], [2.605, 4.09, 5.536], [10.39, 8.672, 8.439], [1.637, 0.702, 11.152], [0.789, 6.025, 11.381], [8.894, 2.982, 10.263], [7.402, 10.109, 11.358], [3.02, 3.575, 15.42], [1.323, 4.971, 5.91], [8.034, 4.657, 5.633], [4.728, 7.453, 6.057], [4.507, 6.543, 8.51], [7.152, 0.854, 8.757], [3.943, 8.838, 6.353], [4.614, 8.063, 10.564], [4.949, 4.838, 6.358], [9.649, 4.345, 9.676], [9.481, 3.463, 7.457], [6.614, 1.457, 5.56], [8.233, 0.871, 7.538], [0.058, 4.29, 5.171], [7.148, 10.097, 9.753], [1.119, 3.632, 12.315], [3.757, 7.815, 9.208], [1.112, 4.947, 7.538], [1.286, 8.006, 5.891], [9.932, 1.742, 10.318], [3.634, 2.146, 10.268], [4.82, 10.1, 5.926], [6.773, 6.34, 7.324], [8.541, 3.336, 11.822], [10.167, 7.678, 9.686], [9.26, 3.594, 5.84], [5.319, 1.043, 6.416], [2.712, 2.992, 9.236], [6.626, 8.929, 12.174], [3.217, 1.192, 11.523], [9.29, 6.03, 7.522], [9.034, 8.709, 5.812], [0.013, 8.662, 5.163], [8.076, 6.075, 6.44], [2.578, 8.879, 5.502], [1.52, 6.485, 5.414], [8.101, 0.973, 5.915], [9.502, 2.889, 16.528], [4.497, 5.1, 12.962], [0.924, 7.452, 10.695], [7.989, 2.283, 18.824], [3.565, 8.89, 7.932], [4.25, 2.17, 6.02], [9.027, 9.917, 11.468], [3.001, 8.214, 13.034], [6.997, 5.71, 24.297], [6.69, 3.81, 20.925], [4.285, 5.947, 24.397], [4.093, 9.98, 20.633], [7.213, 6.37, 15.51], [1.441, 4.103, 18.283], [7.531, 7.245, 19.856], [4.402, 2.044, 24.437], [8.309, 0.595, 24.439], [5.627, 0.85, 20.658], [2.636, 9.076, 19.531], [6.019, 2.515, 19.651], [0.783, 8.542, 11.888], [7.066, 7.637, 23.611], [1.503, 3.903, 22.828], [5.363, 7.66, 24.83], [0.083, 3.827, 24.416], [8.054, 8.169, 17.129], [2.509, 9.332, 17.063], [1.288, 5.892, 20.115], [5.134, 9.43, 17.433], [9.367, 9.41, 15.958], [8.389, 1.521, 21.918], [2.007, 4.079, 20.896], [9.659, 9.417, 24.232], [2.265, 6.964, 21.331], [9.126, 0.905, 20.16], [4.234, 3.244, 19.307], [1.289, 10.326, 18.708], [8.126, 8.395, 25.004], [8.412, 6.52, 22.466], [9.275, 5.447, 23.991], [5.792, 2.294, 23.004], [2.402, 2.632, 19.52], [2.816, 2.454, 23.355], [4.995, 5.734, 22.582], [-0.028, 9.992, 20.374], [2.431, 5.36, 23.834], [3.08, 0.336, 24.596], [8.584, 9.351, 22.522], [6.487, 4.216, 22.849], [9.022, 5.544, 17.298], [3.324, 9.675, 22.353], [9.821, 5.241, 13.973], [10.358, 7.107, 24.477], [4.274, 9.274, 24.066], [6.825, 2.731, 12.808], [6.72, 8.529, 18.659], [4.732, 3.994, 24.911], [5.593, 0.355, 24.557], [8.12, 3.634, 23.895], [2.533, 0.988, 20.756], [-0.106, 7.237, 19.895], [8.957, 8.102, 20.802], [7.938, 9.817, 19.696], [9.486, 2.139, 23.774], [5.64, 1.59, 17.474], [0.307, 0.689, 24.384], [7.843, 0.436, 16.198], [3.683, 7.991, 18.109], [6.929, 0.454, 22.931], [3.873, 0.199, 16.533], [9.84, 4.519, 19.809], [2.978, 7.687, 24.292], [1.788, 0.558, 22.863], [5.572, 6.776, 17.752], [1.395, 7.164, 23.085], [5.9, 9.108, 22.664], [0.425, 2.124, 22.296], [0.222, 5.496, 22.362], [0.937, 9.133, 23.2], [5.003, 8.433, 19.76], [3.485, 2.036, 15.519], [4.663, 8.663, 12.631], [10.187, 3.517, 13.87], [6.303, 4.054, 16.498], [5.616, 4.184, 12.29], [3.45, 1.894, 12.921], [9.73, 3.714, 18.182], [0.653, 9.726, 14.678], [4.121, 10.356, 11.557], [-0.19, 10.112, 17.478], [0.22, 1.856, 19.185], [5.255, 5.872, 15.965], [-0.14, 1.646, 13.668], [5.111, 6.491, 13.56], [10.387, 10.03, 12.965], [2.58, 6.314, 18.526], [4.045, 4.381, 14.383], [5.794, 1.934, 14.416], [6.898, 0.986, 11.972], [2.27, 7.564, 9.824], [8.001, 3.044, 14.43], [7.036, 2.179, 16.161], [4.301, 10.274, 14.575], [8.75, 9.799, 14.018], [4.231, 1.353, 14.163], [2.672, 1.194, 18.051], [3.489, 4.499, 16.708], [2.568, 4.992, 17.771]]}, "run_times": ["melt and quench of 2 cells with the learned potential PET-MAD, 64 runs (172 atoms): 2,895 to 4,950 s each on 4 vCPUs (AMD EPYC, Intel Xeon).", "r²SCAN relaxation, 128 runs (172 atoms): 465 to 4,455 s each on 16 vCPUs (AMD EPYC, Intel Xeon).", "HSE06 single point, 4 runs (172 atoms): 569 to 924 s each on 16 vCPUs (AMD EPYC)."]}